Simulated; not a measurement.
{"formula": "AuAlSn", "space_group": "P4/nmm", "property": "Mössbauer parameters", "of": {"nucleus": "119Sn"}, "method": {"name": "r²SCAN", "program": "dft", "known_error": "In our tests its isomer shifts missed 27 measured ones by 0.12 mm/s on average, and its splittings were typically a quarter off, and too large for tin(II)."}, "notes": ["The parameters are for atoms at rest. Velocities are for the γ ray of 23.87 keV. The splitting has the sign of eQVzz, for the excited level's tabulated quadrupole moment Q of −132 mb (Stone, IAEA, INDC(NDS)-0833, 2021).", "The isomer shift is against CaSnO₃ or SnO₂, from the density at the nucleus by a straight line that is fitted to the measured shifts of 27 sites. How well it ranks similar crystals hasn't been tested.", "Spin–orbit coupling is left out, which can move the gradients at and beside Au and Sn. In our tests it moved some heavy elements' by next to nothing, and Bi's in Bi₂Se₃ by over half.", "The remaining notes are on the crystal's structure and ground state.", "r²SCAN puts grey tin, the reference for Sn, about 0.1 eV per atom too far below white tin, the metal (against the real difference in Mehl et al., arXiv:2010.07168). So a metal's formation energy can be about 0.1 eV too high for each Sn atom, as our fit to measured intermetallics also finds, with a wide scatter. That changes its energy above the hull only where elemental Sn is a competing phase."], "structure": {"origin_choice": 2, "cell": {"a": 4.513, "c": 6.317}, "sites": [["Au", "2c", 0.25, 0.25, 0.2065], ["Al", "2a", 0.75, 0.25, 0], ["Sn", "2b", 0.75, 0.25, 0.5]], "relaxed_in": "r²SCAN", "starting_structure": "a calculated one from the Alexandria database"}, "values": {"sites": {"Sn": {"isomer_shift_mm_per_s": 2.39, "quadrupole_splitting_mm_per_s": 0.35, "Vzz_1e21_V_per_m2": -4.25, "asymmetry": 0, "Vzz_axis": "along c (towards a neighbouring Al)"}}}, "ground_state": {"method": "r²SCAN", "program": "dft", "energy_above_hull_meV_per_atom": 56, "magnetic_order": "none"}, "notes_on_the_results": {"notes": ["By Löwdin's projections, Sn's valence shell holds 1.55 s and 2.65 p electrons, of which the p orbital along the axis of Vzz holds 0.93 electrons, and the two across it 0.86 each on average. These counts move charge from anions to cations, so they compare only between sites with like neighbours, and to about 0.03 electron. In our tests an imbalance of under 0.2 electron followed the gradient poorly. In a few test crystals an s electron was worth about +3.6 mm/s of shift, and a p electron −0.4."]}, "run_times": {"this_property": ["r²SCAN single point with electric field gradients (6 atoms, 2,916 k-points): 7 s on 16 vCPUs (AMD EPYC).", "r²SCAN single point with electric field gradients (6 atoms, 1,372 k-points): 14 s on 4 vCPUs (AMD EPYC).", "r²SCAN single point (6 atoms, 640 k-points): 12 s on 4 vCPUs (Intel Xeon).", "Together these used 3.6 vCPU-minutes."]}}